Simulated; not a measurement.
{"formula": "Mg2Ge3O8", "space_group": "C2/m", "property": "point defect", "of": {"defect": "Fe on Mg's site"}, "method": {"name": "r²SCAN supercell at one k-point, searched from several starting structures in PBEsol, relaxed in VASP, given its energies by single points in our DFT code, corrected for its size, and set against HSE06's band edges", "program": "VASP 6.6.1 for the supercells' structures, with our DFT code for their energies, our DFT code for the band edges and the permittivity, and pydefect 0.10.1 for the correction", "known_error": "Twenty-nine levels of Ti to Cu, nearly all in tetrahedral semiconductors, were 0.2 eV from measured ones on average, but both in gaps of over 3.5 eV were 0.8 too high; formation energies were 0.5 eV off for Schottky and Frenkel pairs, nearly all in halides, and a like calculation of neutral oxygen vacancies was 0.8 eV off. All those tests but the oxygen vacancies' had VASP's energies for the supercells, and not our DFT code's. The cells weren't relaxed again in our DFT code, which would usually change the energies only slightly. A capture's relaxation and emission peak are more sensitive to that."}, "notes": ["Charges from +2 to −2 were calculated, in a supercell of 78 atoms whose images lie 9.8 Å apart. There, at one mean-value k-point, away from Γ, VASP relaxed 26 defect structures with PBEsol, and then, with r²SCAN, the best at each charge that the defect held. A relaxation stops, often at its first step in the second functional, once it is predicted to gain under 4 meV more in the first or 8 meV in the second, and that gain is counted. One that runs out of steps may have up to 50 meV left. The size correction (after Kumagai and Oba) uses a static permittivity of 7.5 to 10.8 by axis.", "Where Fe has a partly filled d or f shell, its levels are less sure, since r²SCAN misplaces such a shell.", "The remaining notes are on the crystal's structure and ground state.", "The gap in r²SCAN is typically 20 to 30% too narrow, by our tests."], "caution": "Some of these results are doubtful; see the notes after them.", "values": {"host_band_gap_eV": 5.32, "stable_charges": [2, 1, 0], "transition_levels": [{"charges": "+2/+1", "above_valence_band_eV": 0.85, "below_conduction_band_eV": 4.46}, {"charges": "+1/0", "above_valence_band_eV": 3.32, "below_conduction_band_eV": 2.0}], "formation_energy_with_fermi_level_at_valence_band_top_eV": {"+2": -3.86, "+1": -3.01, "0": 0.32, "-1": 6.4}, "formation_energy_with_fermi_level_in_mid_gap_eV": -0.35, "growth_for_these_energies": {"favours_the_defect": "most", "chemical_potentials_from_elements_at_0_K_eV": {"Fe": -0.19, "Mg": -3.58}, "in_equilibrium_with": ["the phases into which the crystal would decompose, in its place", "elemental Ge", "solid GeO₂ from the Materials Project", "solid MgGeO₃ from the Materials Project", "solid Fe₃O₄ from the Materials Project"]}, "unpaired_electrons": {"+2": 4, "+1": 5, "0": 4}, "capture_of_a_carrier": {"charge_before": 0, "captures": "hole", "zero_phonon_line_eV": 3.32, "relaxation_energy_eV": 0.88, "mean_phonon_energy_meV": 77, "huang_rhys_factor": 11.5, "classical_barrier_to_nonradiative_capture_eV": 1.69, "emission_peak_if_radiative_eV": 2.44, "emission_width_at_300_K_eV": 0.64}}, "structure": {"cell": {"a": 9.912, "b": 5.691, "c": 4.882, "beta": 102.67}, "sites": [["Mg", "4i", 0.2874, 0, 0.8953], ["Ge", "2a", 0, 0, 0], ["Ge", "4h", 0, 0.2603, 0.5], ["O", "4i", 0.0999, 0, 0.3728], ["O", "4i", 0.3946, 0, 0.5992], ["O", "8j", 0.1135, 0.2262, 0.8697]], "relaxed_in": "r²SCAN", "starting_structure": "a calculated one from the Alexandria database"}, "ground_state": {"method": "r²SCAN", "program": "our DFT code", "energy_above_hull_meV_per_atom": 37, "magnetic_order": "none"}, "notes_on_the_results": {"notes": ["Aligned by the mean electrostatic potential, HSE06's valence-band top lies 0.87 eV below r²SCAN's, and its conduction-band bottom 0.32 eV above r²SCAN's, whose gap is 4.13 eV with the supercell's settings. Unless it is said below, a deep level stays put while those edges move, so its depth changes by that edge's shift.", "The formation energies and levels are from single points in our DFT code with r²SCAN, at the same k-point, on the structures that VASP relaxed: the perfect cell's and the defect's at charges of +2, +1, 0, −1 and −2. The elements' energies are our DFT code's too, as the chemical potentials are. The structures, the spins, the orbitals that decide which states count and the relaxation that follows a capture are VASP's. So are r²SCAN's own gap and band edges above, and the energy by which the perfect crystal traps a carrier, which therefore compares only roughly with the energies here.", "At a charge of 0, with four unpaired electrons and 93% of the atoms' spin on one Fe, it has 5 O at 1.94 to 2.16 Å, where Mg had 5 O at 1.97 to 2.13 Å. At a charge of +1, with five unpaired electrons and 85% of the atoms' spin on one Fe, it has 5 O at 1.88 to 2.09 Å, where Mg had 5 O at 1.97 to 2.13 Å. At a charge of +2, with four unpaired electrons and 86% of the atoms' spin on one Fe, it has 5 O at 1.88 to 1.96 Å, where Mg had 5 O at 1.97 to 2.13 Å.", "These energies put the crystal 37 meV per atom above its competing phases of other formulas, so it is taken as level with them, which narrows the chemical potentials' range or fixes them.", "At a charge of 0 the defect can capture a hole from the valence-band top, which frees 3.32 eV. The atoms then move, by 1.3 amu^½ Å in mass-weighted distance, and give 0.88 eV to phonons, so the emission peaks at 2.44 eV. Of that relaxation, 0.41 eV is the correction for the cell's size, mostly for the ions' polarisation beyond it. The motion and its forces are only those within the cell. By the forces that set off that motion, the phonons' mean energy is 77 meV, and so the Huang–Rhys factor is 12. That makes the band 0.61 eV wide at half its height in the cold, and 0.64 eV at 300 K. The two states' parabolas cross 1.7 eV up, which is the classical barrier to capture without light. Any error in HSE06's gap passes into these energies. Stiff modes rule the phonons' mean energy, so the Huang–Rhys factor is a lower bound. This isn't the light of a transition within Fe's own d or f shells, which wasn't calculated. The hole is taken from its band's edge, though by this method it first traps itself in this crystal, by 0.92 eV, which would lower the zero-phonon line by as much. In our tests in GaN, this method's emission peaks were 0.15 to 0.9 eV too low.", "With the Fermi level at the valence-band top, the formation energy is 14.65 eV at a charge of −2. By these runs that charge is never stable, and in a larger cell the defect may not keep it.", "O₂ is taken as no richer than at 1000 K and 1 bar, and all else is at 0 K. With the Fermi level less than 3.01 eV above the valence-band top its energy is below zero, so it would form until it had pushed the Fermi level back.", "At a charge of −1, where it isn't stable, the last carriers may be the band's own, which only so small a cell holds near the defect. The level (+2/+1) lies inside r²SCAN's own valence band, and would leave the gap if it moved with that edge to HSE06's. By this method, the last hole at a charge of +2 is bound hardly more deeply, if at all, than one that traps itself in the perfect crystal, which gains 0.92 eV with its self-interaction avoided. So it may belong or pass to the host, and that charge may not be stable. An electron that might trap itself beside it wasn't sought. Only the nearest neighbours are listed, so longer bonds may be left out. HSE06 often makes so wide a gap too narrow, by a few tenths of an eV or, in the widest, by over 2 eV, so levels may lie further from one edge or both than is given, and one just inside the true gap may be missed. The edges' error also passes into the formation energies of charged states, and of those with a shallow or localised carrier."]}, "run_times": {"this_property": ["Our DFT code, r²SCAN single point, 7 runs: from 5 s (13 atoms, 64 k-points) to 78 s (78 atoms, 1 k-point, spin-polarised, charged cell) on 4 vCPUs, summing to 4.0 min.", "Our DFT code, HSE06 single point with band energies (13 atoms, 48 k-points, bands at 1 k-point): 29 s on 16 vCPUs (AMD EPYC).", "Our DFT code, r²SCAN single point with band energies (13 atoms, 150 k-points, bands at 4 k-points): 8 s on 4 vCPUs (Intel Xeon Platinum 8488C).", "Our DFT code, r²SCAN DFPT Γ-point phonons, permittivity and Born charges with their ground state (13 atoms, 64 k-points, further k-points of its own for the field's response): 82 s on 4 vCPUs (Intel Xeon Platinum 8259CL).", "pydefect, finite-size charge corrections, 28 runs: 2 to 3 s each on 4 vCPUs (AMD EPYC), summing to 67 s.", "Its runs, timed or not, include those on the perfect crystal, and any on an element, but not those behind its hull of competing phases."]}}